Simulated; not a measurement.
{"formula": "Y2GaAlC", "space_group": "P4/mmm", "property": "orbital make-up of the electronic states", "method": {"name": "r²SCAN, with Löwdin's projections of the states", "program": "our DFT code", "known_error": "In our tests on 61 crystals, our DFT code and VASP agreed within 0.05 eV on a centre and 1 point on a share nine times in ten, but another choice of orbitals often changes a share by 10 to 60% of itself, and typically moves a centre by 0.1 eV, or by 0.3 for an early metal's d and 0.7 for a metal's p."}, "notes": ["Our DFT code projects the states on free atoms' orbitals, made orthogonal by Löwdin's method, and our own script averages over energy, so counts and shares are approximate.", "A shell's centre is the mean energy of the middle 80% of its filled states, over all its element's atoms, and its marks are the means around their 10% and 90% points. Its count includes its share of the bonds, so a formally empty shell has one too.", "Energies are from the Fermi level, and states are counted down to −17 eV. A shell may have gaps between its marks, so its centre is a mean and needn't be a level. Weight in a distant band can pull a mark far out, and the centre too.", "Densities of states are of both spins, and are converged to about 5%, except beside narrow peaks and in dips. Those at the Fermi level are averaged over about 0.1 eV, so beside a steep edge they take in its tail.", "The rest of the states lies in shells that aren't named, such as most elements' outer s, or in no orbital, as between the atoms. Most metals' empty p shells aren't projected on, so their neighbours' counts and shares take in part of that weight.", "The d shell of Y is wide enough to take in part of the neighbours' states, so its weight in the filled states and at the Fermi level can be too high."], "values": {"filled_shells": {"Y 4d": {"electrons_per_atom": 2.0, "centre_eV": -2.59, "lower_mark_eV": -7.5, "upper_mark_eV": -0.5}, "Ga 4s": {"electrons_per_atom": 1.2, "centre_eV": -6.22, "lower_mark_eV": -7.1, "upper_mark_eV": -3.7}, "Ga 4p": {"electrons_per_atom": 2.4, "centre_eV": -1.67, "lower_mark_eV": -4.0, "upper_mark_eV": -0.6}, "Al 3p": {"electrons_per_atom": 1.8, "centre_eV": null, "lower_mark_eV": null, "upper_mark_eV": -1.3}, "C 2p": {"electrons_per_atom": 3.6, "centre_eV": -3.39, "lower_mark_eV": -6.2, "upper_mark_eV": -1.3}}, "states_at_the_fermi_level_per_eV_per_atom": 0.22, "mean_states_per_eV_per_atom_in_ranges_from_the_fermi_level": {"−1.5 to 0 eV": 0.45, "−0.3 to 0 eV": 0.23, "0 to 0.3 eV": 0.22, "0 to 1.5 eV": 0.47}, "shares_at_the_fermi_level_percent": {"Y 4d": 50, "Ga 4p": 19, "Al 3p": 12, "C 2p": 7, "Ga 4s": 1, "the rest": 10}, "states_at_the_fermi_level_per_eV_per_atom_of_its_element": {"Y 4d": 0.27, "Ga 4s": 0.015, "Ga 4p": 0.22, "Al 3p": 0.14, "C 2p": 0.078}}, "structure": {"cell": {"a": 4.977, "c": 3.891}, "sites": [["Y", "2e", 0, 0.5, 0.5], ["Ga", "1a", 0, 0, 0], ["Al", "1c", 0.5, 0.5, 0], ["C", "1d", 0.5, 0.5, 0.5]], "relaxed_in": "r²SCAN", "starting_structure": "a calculated one from the Alexandria database"}, "ground_state": {"method": "r²SCAN", "program": "our DFT code", "energy_above_hull_meV_per_atom": 75, "magnetic_order": "none"}, "notes_on_the_results": {"notes": ["Part of Al 3p lies far down, among the s bands, which pull its lower mark down to −11.0 eV, and can pull its centre too, which comes out at −4.39 eV, so neither is given as a value.", "Within 1.5 eV of the Fermi level the density of states, per eV and atom and averaged over about 0.1 eV, is highest (0.80) at the upper end of that range. Within 1.5 eV of the Fermi level it is lowest (0.21) at +0.05 eV."]}, "run_times": {"this_property": ["Our DFT code, r²SCAN single point with density of states (5 atoms, 441 k-points, 2,873-point k-mesh for the density of states): 17 s on 4 vCPUs (Intel Xeon)."]}}